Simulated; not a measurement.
{"formula": "Sc4RuAl3", "space_group": "P4/mmm", "property": "plasma frequency and Fermi velocity", "method": {"name": "r²SCAN", "program": "The DFT code and BoltzTraP2 26.3.1", "known_error": "In our tests on 28 metals, its plasma frequencies missed the measured ones by 13% in the median and were mostly too high, most of all in the magnets Fe and FeSn, at 1.7 and 2.6 times the measured."}, "notes": ["BoltzTraP2 interpolated the bands from 360 irreducible k-points. The sums over the Fermi surface are at 300 K, without spin–orbit coupling. The plasma frequency is Drude's, unscreened. All electrons are taken to have one mean free path λ, which isn't calculated. Correlations that make electrons heavier are left out."], "values": {"plasma_frequency_eV": 3.05, "rms_fermi_velocity_1e5_m_per_s": 4.39, "resistivity_times_mean_free_path_1e-16_ohm_m2": 26.8, "lowest_plasma_frequency_eV": 2.9, "highest_plasma_frequency_eV": 3.12, "resistivity_times_mean_free_path_along_best_axis_1e-16_ohm_m2": 26.1, "resistivity_times_mean_free_path_along_worst_axis_1e-16_ohm_m2": 28.4}, "structure": {"cell": {"a": 3.308, "c": 13.53}, "sites": [["Sc", "2g", 0, 0, 0.1103], ["Sc", "2g", 0, 0, 0.3692], ["Ru", "1c", 0.5, 0.5, 0], ["Al", "1d", 0.5, 0.5, 0.5], ["Al", "2h", 0.5, 0.5, 0.2389]], "relaxed_in": "r²SCAN", "starting_structure": "a calculated one from the Alexandria database"}, "ground_state": {"method": "r²SCAN", "program": "dft", "energy_above_hull_meV_per_atom": 2, "magnetic_order": "none"}, "notes_on_the_results": {"notes": ["The plasma frequency is 3.12 eV in the ab plane and 2.90 along c, with a root mean square of 3.05. On their own k-mesh, these sums have 0.34 states per eV and atom at the Fermi level.", "The resistivity times λ is 26.1 × 10⁻¹⁶ Ω m² in the ab plane and 28.4 along c, with a harmonic mean of 26.8."]}, "run_times": {"this_property": ["r²SCAN single point with band energies, 2 runs (8 atoms, 288 k-points): 11 s (bands at 63 k-points) and 16 s (bands at 144 k-points) on 4 vCPUs (AMD EPYC).", "r²SCAN single point with band energies, 3 runs (8 atoms, 288 k-points): from 10 s to 11 s (both of those: bands at 320 k-points) on 16 vCPUs (AMD EPYC), summing to 32 s.", "BoltzTraP2, band interpolation and Boltzmann transport, 3 runs (8 atoms, 6 bands): from 7 s (360 irreducible k-points) to 8 s (144 irreducible k-points) on 4 vCPUs (AMD EPYC), summing to 23 s.", "Together these used 12 vCPU-minutes."]}}